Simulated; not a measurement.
{"formula": "CaMnTeO6", "space_group": "P312", "property": "orbital make-up of the electronic states", "method": {"name": "r²SCAN+U (U = 1.7 eV on Mn), with Löwdin's projections of the states", "program": "our DFT code", "known_error": "In our tests on eleven compounds of Cr to Ni, VASP's U, which acts on other orbitals than our DFT code's, gave the d states 1 to 9 points more of the valence edge, in one made the lowest empty state another band's, and moved the d states' centre up by up to 0.4 eV and the anion's p down by up to 0.6 in the five where those were compared, while another choice of orbitals often changes a share by 10 to 60% of itself."}, "notes": ["Our DFT code projects the states on free atoms' orbitals, made orthogonal by Löwdin's method, and our own script averages over energy, so counts and shares are approximate.", "A shell's centre is the mean energy of the middle 80% of its filled states, over all its element's atoms, and its marks are the means around their 10% and 90% points. Its count includes its share of the bonds, so a formally empty shell has one too.", "What a shell has below the lowest energy that is counted, as in the 2s bands of N, O and F, is left out, so its count can be short.", "Energies are from the valence-band top, and states are counted down to −12 eV, or −17 for Te 5s. A shell may have gaps between its marks, so its centre is a mean and needn't be a level. Weight in a distant band can pull a mark far out, and the centre too.", "The U lowers the filled states of the shell that it acts on and raises the empty ones, so these figures depend on its size.", "The shares of the highest filled and the lowest empty state are means over any states that are degenerate with them. Those within 0.3 eV can differ, since a flatter band nearby can outweigh that state.", "The rest of the states lies in shells that aren't named, such as most elements' outer s, or in no orbital, as between the atoms. Most metals' empty p shells aren't projected on, so their neighbours' counts and shares take in part of that weight.", "The empty d shell of Ca is projected on for the shares, and not for the counts.", "The d shell of Ca is wide enough to take in part of the neighbours' states, so its weight in the filled states can be too high.", "These states are calculated without spin–orbit coupling, which would split Te 5p.", "The remaining notes are on the crystal's structure and ground state.", "In our tests on oxides, the gap in r²SCAN with a U missed measured ones by 0.5 eV on average, and was about as often too wide as too narrow.", "r²SCAN+U can choose the wrong magnetic order, or give one to a crystal that really has none."], "structure": {"cell": {"a": 5.051, "c": 5.057}, "sites": [["Ca", "1a", 0, 0, 0], ["Mn", "1d", "1/3", "2/3", 0.5], ["Te", "1f", "2/3", "1/3", 0.5], ["O", "6l", 0.0031, 0.3732, 0.7099]], "relaxed_in": "r²SCAN+U (U = 1.7 eV on Mn)", "starting_structure": "a calculated one, made by putting other elements into a structure from the Materials Project or the Crystallography Open Database and relaxing it with the learned potential PET-OMat"}, "values": {"filled_shells": {"Mn 3d": {"electrons_per_atom": 4.8, "centre_eV": -3.38, "lower_mark_eV": -5.5, "upper_mark_eV": -0.8}, "Te 5s": {"electrons_per_atom": 0.7, "centre_eV": -8.87, "lower_mark_eV": -9.1, "upper_mark_eV": -7.5}, "Te 5p": {"electrons_per_atom": 1.2, "centre_eV": -4.99, "lower_mark_eV": -5.6, "upper_mark_eV": -2.8}, "O 2p": {"electrons_per_atom": 5.0, "centre_eV": -2.17, "lower_mark_eV": -5.1, "upper_mark_eV": -0.4}}, "shares_within_0.3_eV_of_the_valence_band_top_percent": {"O 2p": 88, "Mn 3d": 10, "Ca 3d": 1, "the rest": 2}, "shares_within_0.3_eV_of_the_conduction_band_bottom_percent": {"Mn 3d": 51, "O 2p": 39, "Te 5p": 2, "Ca 3d": 2, "the rest": 7}, "shares_of_the_highest_filled_state_percent": {"O 2p": 90, "Mn 3d": 8, "Ca 3d": 1, "the rest": 1}, "shares_of_the_lowest_empty_state_percent": {"Mn 3d": 52, "O 2p": 36, "Te 5p": 2, "Ca 3d": 2, "the rest": 7}}, "ground_state": {"method": "r²SCAN+U", "program": "our DFT code", "energy_above_hull_meV_per_atom": 0, "magnetic_order": "antiferromagnetic"}, "run_times": {"this_property": ["Our DFT code, r²SCAN+U single point with density of states, 2 runs (36 atoms, 48 k-points, 486-point k-mesh for the density of states, spin-polarised): 9.9 to 12 min each on 16 vCPUs (AMD EPYC).", "Of these, the runs added for the analysis of the shells (methods run: r²SCAN+U) used 3.3 vCPU-hours.", "Of these, the runs added for the analysis of the band edges (methods run: r²SCAN+U) used 2.6 vCPU-hours.", "A calculation may also rest on runs that weren't added for it."]}}